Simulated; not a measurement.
{"formula": "MgZr6Fe2", "space_group": "Immm", "property": "altermagnetism and spin splitting", "method": {"name": "r²SCAN", "program": "dft", "known_error": "Its classing of a given order agreed with a second analysis for all 137 antiferromagnets in our tests, so it is as sure as the calculated order and structure."}, "notes": ["The remaining notes are on the crystal's structure and ground state.", "r²SCAN puts the magnetic metals Cr, Fe and Co too low in energy beside many of their compounds, so one that has been made can seem unstable, most of all where that element is among its competing phases.", "r²SCAN can give a metal moments that are too large, or that the real one lacks, and can choose the wrong order."], "caution": "The crystal's structure or ground state is in some doubt; see the notes after the results.", "values": {"is_altermagnet": false, "largest_spin_moment_within_a_sphere_μB": 1.5}, "structure": {"cell": {"a": 8.53, "b": 8.934, "c": 9.689}, "sites": [["Mg", "2a", 0, 0, 0], ["Mg", "2c", 0.5, 0.5, 0], ["Zr", "8l", 0, 0.2082, 0.2328], ["Zr", "8m", 0.3072, 0, 0.3169], ["Zr", "8n", 0.2924, 0.1904, 0], ["Fe", "4g", 0, 0.3308, 0], ["Fe", "4j", 0.5, 0, 0.1213]], "relaxed_in": "r²SCAN", "starting_structure": "a calculated one from the Alexandria database"}, "ground_state": {"method": "r²SCAN", "program": "dft", "energy_above_hull_meV_per_atom": 147, "magnetic_order": "antiferromagnetic"}, "notes_on_the_results": {"notes": ["In the calculated order, spins are parallel out to 2.35 Å, and opposed in all of the Fe1–Fe1 pairs at 3.02 Å and in half of the Fe1–Fe2 pairs at 3.97 Å. An element's sites are numbered as they come in the structure. The real crystal's pattern can be another.", "It isn't an altermagnet, since a translation takes one spin's atoms to the other's, which makes the two spins' bands the same at every k-point. None of the orders that were searched is one.", "The remaining notes are on the crystal's structure and ground state.", "In its magnetic order, a distortion shifts atoms by up to 0.02 Å, which is averaged out in the structure that is given."]}}